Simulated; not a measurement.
{"formula": "Sr2ZnMoO6", "space_group": "Fm-3m", "property": "relaxed structure and formation energy", "method": {"name": "r²SCAN", "program": "dft", "known_error": "On oxides and halides in our tests, it missed measured formation enthalpies by 0.07 eV per atom and volumes by 1% on average. Its competing phases and elements may have used any of our builds. Put on one zero, their energies agreed within 0.13 meV per atom in nine of ten, but about one magnetic run in fifty ended in another state."}, "notes": ["A learned potential took the relaxation's first steps, and DFT finished it. No distortion of lower symmetry was looked for, except any that an order of spins or orbitals brings, so the crystal may be unstable against one.", "The hull is built from a list of measured and predicted phases of these elements, in the same method. Most of those were relaxed by a learned potential and then loosely by DFT, which in a few left the potential's cell as it was.", "In our tests the cohesive energies of 22 transition metals missed by 0.4 eV per atom on average, and a compound carries its elements' errors in proportion.", "The formation energy is relative to fcc Sr (ferromagnetic in r²SCAN, unlike the real metal; the moments lower that metal by about 8 meV per Sr atom), hcp Zn, bcc Mo and O₂ molecules.", "A real form can lie above another if it is made at high pressure or temperature. DFT can also misrank two forms, as r²SCAN puts rutile above anatase, and hcp Co above bcc.", "The gap in r²SCAN is typically 20 to 30% too narrow, by our tests."], "structure": {"cell": {"a": 7.927}, "sites": [["Sr", "8c", 0.25, 0.25, 0.25], ["Zn", "4a", 0, 0, 0], ["Mo", "4b", 0.5, 0.5, 0.5], ["O", "24e", 0.2594, 0, 0]], "relaxed_in": "r²SCAN", "before_relaxation": {"source": "a calculated one from the Materials Project", "space_group": "Fm-3m", "cell": {"a": 8.046}, "sites": [["Sr", "8c", 0.25, 0.25, 0.25], ["Zn", "4a", 0, 0, 0], ["Mo", "4b", 0.5, 0.5, 0.5], ["O", "24e", 0.259, 0, 0]]}}, "values": {"formation_energy_eV_per_atom": -2.582, "energy_above_hull_meV_per_atom": 13, "cohesive_energy_eV_per_atom": 5.36, "band_gap_eV": 2.38, "gap_is_direct": false, "least_direct_gap_eV": 2.67, "density_g_per_cm3": 5.77, "volume_Å3_per_atom": 12.45, "magnetic_order": "none", "dimensions_of_bonding": 3, "is_polar": false, "nearest_neighbours_Å": {"Mo–O": 1.91, "Zn–O": 2.06, "Sr–O": 2.8}, "neighbours": {"Sr": "12 O at 2.80 Å [SrO₁₂ cuboctahedron]", "Zn": "6 O at 2.06 Å [ZnO₆ octahedron]", "Mo": "6 O at 1.91 Å [MoO₆ octahedron]", "O": "1 Mo at 1.91 Å, 1 Zn at 2.06 Å (Mo–O–Zn 180°) and 4 Sr at 2.80 Å"}, "shortest_distances_of_other_pairs_Å": {"Sr–Zn": 3.43, "Sr–Mo": 3.43, "Sr–Sr": 3.96, "Zn–Mo": 3.96}, "lowest_mixture_of_other_formulas": [{"formula": "Sr3MoO6", "space_group": "P1", "share_of_atoms": 0.5, "formation_energy_eV_per_atom": -2.873, "structure_is_by_analogy": true}, {"formula": "SrMoO4", "space_group": "I4_1/a", "share_of_atoms": 0.3, "formation_energy_eV_per_atom": -2.772, "structure_is_from": "the Materials Project"}, {"formula": "ZnO", "space_group": "P6_3mc", "share_of_atoms": 0.2, "formation_energy_eV_per_atom": -1.636, "structure_is_from": "the Materials Project"}], "energy_above_that_mixture_meV_per_atom": 13}, "measured": ["Measured on Sr2ZnMoO6 (I4/m): band gap 2.7 eV (powder, diffuse reflectance).", "Measured on Sr2ZnMoO6 (I4/m): volume 12.46 Å³/atom (diffraction)."], "notes_on_the_results": {"notes": ["Through its 12 O, Sr shares faces with 6 Sr, 4 Zn and 4 Mo, and corners with 12 Sr. Through its 6 O, Zn shares faces with 8 Sr, and corners with 6 Mo. Through its 6 O, Mo shares faces with 8 Sr, and corners with 6 Zn.", "Another structure of this formula, a measured one (COD 1563082) in space group I4/m, lies 11 meV per atom below the crystal. That structure has a formation energy of −2.592 eV per atom and 12.4 Å³ per atom, and is listed with 10 atoms in its primitive cell. On its own mesh of k-points, that structure's gap is 2.6 eV in r²SCAN.", "The relaxed crystal is itself among the listed phases, one from the Materials Project, and the Materials Project or the COD lists a sample in its space group.", "No moments survive from a start with parallel spins.", "The band gap is indirect, from L to X. The least direct gap lies at L."]}, "run_times": {"relaxation_and_ground_state": ["The learned potential PET-MAD, first guess at the structure, which DFT may not use (10 atoms): 11 s on 4 vCPUs (Intel Xeon).", "r²SCAN single point, 2 runs (10 atoms): 6 s (7×7×7 k-mesh) and 8 s (4×4×4 k-mesh, spin-polarised) on 4 vCPUs (AMD EPYC).", "r²SCAN relaxation (10 atoms, 4×4×4 k-mesh, 4 steps): 6 s on 4 vCPUs (AMD EPYC).", "r²SCAN single point with band energies, 2 runs (10 atoms, 4×4×4 k-mesh): 7 s (bands at 34 k-points) and 7 s (bands at 21 k-points) on 4 vCPUs (AMD EPYC).", "Together these used 3.0 vCPU-minutes."]}}